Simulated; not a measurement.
{"fragment": "P", "formula": "P", "face": "NiSi(111)", "about": "Part of a network of reactions for the thermal atomic layer deposition of NiSi on itself. The slab was cut from the crystal at rev-vdW-DF2's lattice (a = 5.156, b = 3.364, c = 5.600 Å), and is 8.2 Å thick, with its lowest 57% of atoms held and Ni and Si outermost. In rev-vdW-DF2 it had the lowest surface energy, by only 1 to 3%, of 39 endings of 9 low-index faces that aren't polar, each in its smallest cell, at chemical potentials midway between those of the film's equilibria with its two neighbouring solids. In rev-vdW-DF2's tests of this slab with Cl, CO and an adatom, a finer k-mesh than the energies' moved an energy of adsorption by up to 0.01 eV (0.8%), a wider cell (where the site was the same) by 0.009 eV (0.7%), and more held layers by 0.03 eV (2.3%), where the percentages are of those energies' mean size.", "method": "Plane-wave PAW DFT. rev-vdW-DF2 made the structures and vibrations, from starts that learned potentials proposed, and r²SCAN+rVV10, optB88-vdW and RPBE are single points on those structures. optB88-vdW is close kin to rev-vdW-DF2, so their agreement shows little, and RPBE has no dispersion, so it binds large fragments too weakly. A star marks what is adsorbed. Each fragment is alone in its cell on a clean face, where a film that grows is crowded and rough. Energies are electronic, with no zero-point energy unless they say so. The slab is Ni42Si48, with its lowest 51 atoms held, in a cell of 1.16 nm² by 22.5 Å, with a dipole correction. Its k-mesh is 2×2 shifted for structures and 3×3 shifted for energies, which are extrapolated from a Gaussian smearing of 0.2 eV. Each energy had a search for lower electronic states. rev-vdW-DF2's also tested for a magnet, and the other methods have spin only where it found one. Free molecules and solids were relaxed in rev-vdW-DF2 too, in cells and meshes of their own, and each method has one cutoff for them and the slab. Atoms count as bonded within 1.22 times the sum of their covalent radii plus 0.1 Å, and hollows of different stacking aren't told apart. Wavenumbers are with the slab held still, so by the reduced mass the stretch of a bond to one of its atoms is too low, by up to about half where that atom is much the lighter.", "search": "The learned potential PET-MAD relaxed 32 starts, which were made by docking it at random sites. Another learned potential relaxed 48 more starts. DFT relaxed 3 of the proposed structures.", "known_errors": ["Against 9 binding energies of H, O and small molecules on Ru, Rh and Ir, derived from measurements, the mean absolute error was 0.33 eV (29% of the mean size) in rev-vdW-DF2, 0.49 (43%) in r²SCAN+rVV10, 0.33 (29%) in optB88-vdW and 0.29 (25%) in RPBE. In rev-vdW-DF2, all of them were too strong. RPBE's error is mostly that of NH₃ and two alkanes, which it binds too weakly or not at all. In rev-vdW-DF2, 7 differences between them of over 0.2 eV (0.61 on average) were 25% off, and 100% had the right sign. So rev-vdW-DF2 missed our pass mark (0.2 eV and 25%, with differences under 50% off and 85% right in sign). Trends between faces are barely tested. No measured case had a halogen, a precursor or a large ligand, or was on Mo or a compound.", "No measured case had B, Si, P, a bare cluster or a C–C scission, and the error in an energy of formation grows with each atom.", "A random 75 early fragments were searched again, about three times as hard and from another seed. In rev-vdW-DF2 that found a state over 0.1 eV lower (3% of a mean formation energy) in 6 of them, by at most 0.8 eV. The larger ones among them had had about 50 to 65 starts on PET-MAD, where later ones have 112."], "formation_energy_eV": {"reaction": "PH3(g) → P* + 1.5 H2(g)", "rev-vdW-DF2": -1.22, "r²SCAN+rVV10": -1.31, "optB88-vdW": -1.15, "RPBE": -0.87, "range": "0.44 eV, 39% of their mean size (0.16 eV without RPBE)", "signs": "agree"}, "in_rev-vdW-DF2": {"bonded": "P to 1 Ni and 3 Si", "bonds_to_the_slab_Å": {"P1–Si(s)": [2.33, 2.35, 2.37], "P1–Ni(s)": [2.5]}, "bader_charge_e": -0.87, "work_function_eV": {"clean": 4.92, "with_it": 5.0}, "d_band_centre_of_the_bonded_atoms_when_clean_eV": -1.9, "largest_move_of_a_slab_atom_Å": 0.36, "wavenumbers_cm-1": "187 212 296", "poses_and_their_eV_above_it_on_the_structures_mesh": [["P to 2 Ni and 3 Si", -0.04], ["P to 1 Ni and 3 Si", 0.0], ["P to 3 Si", 0.29]], "structure_Å": "P1 0.00 0.00 1.03; Si(s) -1.01 -1.50 -0.50; Ni(s) -1.81 0.84 -0.49; Si(s) 0.29 1.88 -0.35; Si(s) 1.89 -0.49 -0.25"}, "run_times": ["a search for a fragment's poses with the learned potential PET-MAD (91 atoms): 76 s on 16 vCPUs (AMD EPYC).", "relaxations with a learned potential, and not DFT (91 atoms): 4 s on one shared H100.", "rev-vdW-DF2 relaxation of a slab, 4 runs (90 to 91 atoms): 40 to 104 s each on 16 vCPUs (AMD EPYC).", "rev-vdW-DF2 single point on a slab, with a search for lower electronic states, 4 runs (90 to 91 atoms): 17 to 330 s each on 16 vCPUs (AMD EPYC).", "r²SCAN+rVV10 single point on a slab, with a search for lower electronic states, 2 runs (90 to 91 atoms): 106 to 178 s each on 16 vCPUs (AMD EPYC).", "optB88-vdW single point on a slab, with a search for lower electronic states, 2 runs (90 to 91 atoms): 37 to 53 s each on 16 vCPUs (AMD EPYC).", "RPBE single point on a slab, with a search for lower electronic states, 2 runs (90 to 91 atoms): 27 to 54 s each on 16 vCPUs (AMD EPYC).", "rev-vdW-DF2 force constants of an adsorbate by finite differences in the DFT code (91 atoms): 102 s on 16 vCPUs (AMD EPYC)."]}